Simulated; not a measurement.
{"formula": "LaRuSi2", "space_group": "P2_1/m", "property": "surface energy and work function", "of": {"face": "(0 0 1)", "termination": "Si, with La at 0.89 Å beneath it as cut"}, "method": {"name": "r²SCAN on a slab", "program": "dft", "known_error": "In our r²SCAN tests, work functions were 0.2 eV too low on average and up to 0.7 (37 faces of 16 crystals), and five elements' mean surface energies within 21% of measurement; compounds' are untested."}, "notes": ["The surface stress is rough: in our test on one face of a metal, it went from 0.8 to 1.9 N/m with the mesh and the thickness.", "The cut breaks 21.4 La–Si (3.27 to 3.34 Å), 10.7 La–La (3.89 Å) and 10.7 Si–Si (2.56 Å) bonds per nm², for the two new faces together.", "The slab is bare and stoichiometric. A learned potential (PET-OMat) chose its cut and starting positions, from which r²SCAN relaxed it. A reconstruction may have been missed, and no other thickness was tried."], "values": {"surface_energy_J_per_m2": 1.3, "work_function_eV": 4.24, "tensile_surface_stress_averaged_over_directions_N_per_m": -0.1, "outer_atoms_move_out_from_slab_middle_A": {"Si": -0.21}}, "structure": {"cell": {"a": 4.54, "b": 4.121, "c": 8.388, "beta": 102.69}, "sites": [["La", "2e", 0.0927, 0.25, 0.2017], ["Ru", "2e", 0.38, 0.25, 0.6106], ["Si", "2e", 0.4616, 0.25, 0.9077], ["Si", "2e", 0.8293, 0.25, 0.5062]], "relaxed_in": "r²SCAN", "starting_structure": "a calculated one from the Materials Project", "slab": {"atoms": 16, "thickness_A": 16.4, "surface_cell": {"a": 4.12, "b": 4.54, "gamma": 90.0}}}, "ground_state": {"method": "r²SCAN", "program": "dft", "energy_above_hull_meV_per_atom": 0, "magnetic_order": "none"}, "run_times": {"this_property": ["The learned potential PET-OMat, first guess at the structure, which DFT may not use (8 atoms): 12 s on 4 vCPUs (AMD EPYC).", "The learned potential PET-OMat, screening and relaxations of candidate slabs, 3 runs (at most 112 atoms): from 22 s (1 face) to 2.4 min (15 faces) on 16 vCPUs (Intel Xeon), summing to 3.3 min.", "r²SCAN relaxation in a fixed cell, 3 runs (cell with vacuum): from 17 s (16 atoms, 72 k-points, 4 steps) to 51 s (24 atoms, 45 k-points, 6 steps) on 16 vCPUs (AMD EPYC), summing to 99 s.", "r²SCAN single point, 6 runs: from 16 s (8 atoms, 1,470 k-points) to 39 s (24 atoms, 98 k-points, cell with vacuum) on 16 vCPUs (AMD EPYC), summing to 2.5 min.", "Together these used 2.0 vCPU-hours.", "These runs were for 3 cuts of its faces together."]}}